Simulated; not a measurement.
{"formula": "HfTa2Fe3", "space_group": "P4/mmm", "property": "optical response and colour of a metal", "method": {"name": "r²SCAN", "program": "dft", "known_error": "In our tests on 21 metals, its reflectance near 633 nm missed the measured one by 4 percentage points in the median, but by 19 to 28 in copper, TiN and AuAl₂, and in an earlier test by 38 in VN."}, "notes": ["The spectrum is that of independent particles, without local fields or spin–orbit coupling. The free electrons' damping isn't calculated, but taken as 0.1 eV. The transitions between bands are smeared by 0.1 eV, and their lifetimes, which would smooth peaks and dips, are left out.", "A reflectance is a flat surface's at normal incidence, and the colour is that of its mirror reflection in daylight. They and ε are means over polarisations. The film is free-standing and has that mean ε, and the sunlight is AM1.5G. The sphere is far smaller than the wavelength, and a value for a range is a mean over photon energy.", "These are the figures of the magnetic order that is given, and can change much with that order. The plasma energy and colour can be far off if the moments are false.", "The lowest plasmon is taken as the first energy at which ε₁ rises through zero with an ε₂ under 2, or under 5 if that zero is sharp. The strongest peak of energy loss can lie far higher. Over 8 eV ε₁ often grazes zero, so the plasmon can be many eV wide, and another zero could have counted. Its energy hasn't been tested against measurement.", "The remaining notes are on the crystal's structure and ground state.", "r²SCAN puts the magnetic metals Cr, Fe and Co too low in energy beside many of their compounds, so one that has been made can seem unstable, most of all where that element is among its competing phases.", "r²SCAN can give a metal moments that are too large, or that the real one lacks, and can choose the wrong order."], "caution": "The crystal's structure or ground state is in some doubt; see the notes after the results.", "values": {"unscreened_plasma_energy_of_free_electrons_eV": 3.89, "least_unscreened_plasma_energy_over_polarisations_eV": 2.92, "polarisation_of_plasmon_and_onset": "across c", "lowest_plasmon_eV": 20.42, "interband_onset_eV": null, "reflectance_percent": {"450 nm": 52, "550 nm": 53, "633 nm": 53, "650 nm": 53}, "permittivity_at_633_nm": {"ε1": 5.9, "ε2": 23}, "interband_ε2": {"0.5 eV": 56, "0.75 eV": 45, "1 eV": 36, "1.25 eV": 33, "1.5 eV": 29, "2 eV": 23, "3 eV": 22, "5 eV": 13}, "colour_CIELAB": {"L*": 78, "a*": 0, "b*": 0, "C*": 0}, "sunlight_absorbed_by_an_opaque_piece_percent": 42, "daylight_through_a_10_nm_film_percent": 19, "width_of_hyperbolic_range_eV": 0.0, "absorption_of_a_small_sphere_in_water_um2_per_um3": {"400 to 700 nm": 11, "700 to 1350 nm": 4.5}, "mean_interband_ε2_from_800_to_2500_nm": 39}, "structure": {"cell": {"a": 3.079, "c": 9.362}, "sites": [["Hf", "1a", 0, 0, 0], ["Ta", "2g", 0, 0, 0.3365], ["Fe", "1d", 0.5, 0.5, 0.5], ["Fe", "2h", 0.5, 0.5, 0.1852]], "relaxed_in": "r²SCAN", "starting_structure": "a calculated one from the Alexandria database"}, "ground_state": {"method": "r²SCAN", "program": "dft", "energy_above_hull_meV_per_atom": 85, "magnetic_order": "ferrimagnetic", "kind_of_order_is_decided_in_this_method": false}, "notes_on_the_results": {"notes": ["The free electrons' plasma energy is 3.89 eV (4.3 across c and 2.9 along c). The plasmon is given for light polarised across c, where the crystal conducts best. That polarisation's ε₁ first rises through zero at 1.00 eV, but with an ε₂ of 33 that is too damped to count as a plasmon. The lowest zero that is sharp, or has little loss, is the plasmon at 20.42 eV.", "For light polarised across c, the ε₂ of the transitions between bands is already over 1 at 0.3 eV, the lowest energy that is looked at, so no onset is given. A clear window, in which it stays under 1 just above the plasmon, is looked for only where the plasmon lies under 5 eV.", "The absorption of a small sphere of it in water has no strong, clear peak between 0.5 and 5 eV, but rises to 38 μm² per μm³ by 5 eV. The sphere's plasmon needs ε₁ near −3.5 and a small ε₂.", "From 2.96 eV to 3.86 eV, ε₁ is negative for one polarisation and positive for another, and that is the widest of several such stretches. But to count as hyperbolic it has to be larger in size than ε₂ in both, and no such range is 0.05 eV wide. Within that stretch it comes nearest at 3.28 eV, where ε is 2.0 + 18i across c and −4.2 + 17i along c.", "The remaining notes are on the crystal's structure and ground state.", "The magnetic order is undecided, since the lowest states are too close to rank with confidence."]}, "run_times": {"this_property": ["r²SCAN single point with independent-particle optics (6 atoms, 1,024 k-points, 111 bands, k·p interpolation between the k-points, spin-polarised): 2.9 min on 4 vCPUs (AMD EPYC)."]}}